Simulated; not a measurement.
{"formula": "Ni6IrZn", "space_group": "P4/mmm", "property": "optical response and colour of a metal", "method": {"name": "r²SCAN", "program": "dft", "known_error": "In our tests on 21 metals, its reflectance near 633 nm missed the measured one by 4 percentage points in the median, but by 19 to 28 in copper, TiN and AuAl₂, and in an earlier test by 38 in VN."}, "notes": ["The spectrum is that of independent particles, without local fields or spin–orbit coupling. The free electrons' damping isn't calculated, but taken as 0.1 eV. The transitions between bands are smeared by 0.1 eV, and their lifetimes, which would smooth peaks and dips, are left out.", "A reflectance is a flat surface's at normal incidence, and the colour is that of its mirror reflection in daylight. They and ε are means over polarisations. The film is free-standing and has that mean ε, and the sunlight is AM1.5G. The sphere is far smaller than the wavelength, and a value for a range is a mean over photon energy.", "These are the figures of the magnetic order that is given, and can change much with that order. The plasma energy and colour can be far off if the moments are false.", "The lowest plasmon is taken as the first energy at which ε₁ rises through zero with an ε₂ under 2, or under 5 if that zero is sharp.", "The remaining notes are on the crystal's structure and ground state.", "The magnetic orders were compared without spin–orbit coupling, which is strong on Ir, and can change which is lowest.", "r²SCAN can give a metal moments that are too large, or that the real one lacks, and can choose the wrong order."], "structure": {"cell": {"a": 3.578, "c": 7.076}, "sites": [["Ni", "1a", 0, 0, 0], ["Ni", "1b", 0, 0, 0.5], ["Ni", "4i", 0, 0.5, 0.2521], ["Ir", "1c", 0.5, 0.5, 0], ["Zn", "1d", 0.5, 0.5, 0.5]], "relaxed_in": "r²SCAN", "starting_structure": "a calculated one from the Alexandria database"}, "values": {"unscreened_plasma_energy_of_free_electrons_eV": 5.39, "least_unscreened_plasma_energy_over_polarisations_eV": 4.98, "polarisation_of_plasmon_and_onset": "across c", "lowest_plasmon_eV": null, "interband_onset_eV": null, "reflectance_percent": {"450 nm": 63, "550 nm": 68, "633 nm": 69, "650 nm": 69}, "permittivity_at_633_nm": {"ε1": -14, "ε2": 26}, "interband_ε2": {"0.5 eV": 64, "0.75 eV": 60, "1 eV": 69, "1.25 eV": 49, "1.5 eV": 37, "2 eV": 25, "3 eV": 13, "5 eV": 5.5}, "plasmonic_quality_−ε1/ε2_at_633_nm": 0.53, "colour_CIELAB": {"L*": 86, "a*": 0, "b*": 4, "C*": 4}, "sunlight_absorbed_by_an_opaque_piece_percent": 29, "daylight_through_a_10_nm_film_percent": 18, "width_of_hyperbolic_range_eV": 0.0, "absorption_of_a_small_sphere_in_water_um2_per_um3": {"400 to 700 nm": 13, "700 to 1350 nm": 2.9}, "mean_interband_ε2_from_800_to_2500_nm": 56}, "ground_state": {"method": "r²SCAN", "program": "dft", "energy_above_hull_meV_per_atom": 9, "magnetic_order": "ferromagnetic"}, "notes_on_the_results": {"notes": ["The free electrons' plasma energy is 5.39 eV (5.6 across c and 5.0 along c). The plasmon is given for light polarised across c, where the crystal conducts best. That polarisation's ε₁ first rises through zero at 10.56 eV, but with an ε₂ of 2.5 that is too damped to count as a plasmon. With such a loss a zero counts only if its width is under a fifth of its energy, and this one's width is more than that energy. That polarisation has no plasmon up to 24 eV.", "Up to 8 eV, the mean ε₂ of the transitions between bands has a local peak of 6.2 at 6.3 eV. For light polarised across c, the ε₂ of the transitions between bands is already over 1 at 0.3 eV, the lowest energy that is looked at, so no onset is given.", "At 633 nm, depending on the polarisation, it reflects 70% across c and 67% along c, a contrast of 2 points by the unrounded values.", "The absorption of a small sphere of it in water has no strong, clear peak between 0.5 and 5 eV, but rises to 93 μm² per μm³ by 5 eV. The sphere's plasmon needs ε₁ near −3.5 and a small ε₂.", "From 0.67 eV to 1.00 eV, ε₁ is negative for one polarisation and positive for another. But to count as hyperbolic it has to be larger in size than ε₂ in both, and no such range is 0.05 eV wide. Within that stretch it comes nearest at 0.80 eV, where ε is −26 + 65i across c and 9.7 + 70i along c."]}, "run_times": {"this_property": ["r²SCAN single point with independent-particle optics (8 atoms, 968 k-points, 484-point k-mesh for the optics, 138 bands, k·p interpolation between the k-points, spin-polarised): 3.1 min on 4 vCPUs (AMD EPYC)."]}}